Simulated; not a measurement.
{"formula": "Cd3SnCl8", "space_group": "R-3m", "property": "effective masses", "method": {"name": "r²SCAN+rVV10 without spin–orbit coupling or phonons, as the bare bands' conductivity masses, averaged over each edge's carriers at 300 K", "program": "The DFT code and BoltzTraP2 26.3.1", "known_error": "In our tests against HSE06 with spin–orbit coupling, r²SCAN's mean masses were 8% off for the electrons of 12 semiconductors and 13% off for the holes of nine, which were mostly too light."}, "notes": ["A carrier's mass is the harmonic mean over directions.", "The distance to the next band is the least at one k-point, among the states within 0.1 eV of the edge.", "Coordinates of k are in the reciprocal axes of the conventional cell.", "The remaining notes are on the crystal's structure and ground state.", "The gap of a halide in r²SCAN+rVV10 is typically 25 to 35% too narrow, by our tests."], "structure": {"cell": {"a": 7.879, "c": 17.366}, "sites": [["Cd", "9d", 0.5, 0, 0.5], ["Sn", "3b", 0, 0, 0.5], ["Cl", "6c", 0, 0, 0.2487], ["Cl", "18h", 0.156, 0.844, 0.0833]], "relaxed_in": "r²SCAN+rVV10", "starting_structure": "a calculated one from the Alexandria database"}, "values": {"electron_mass_mₑ": 0.47, "electron_masses_by_direction_mₑ": {"in the ab plane": 0.44, "along c": 0.54}, "electron_density_of_states_mass_mₑ": 0.46, "effective_density_of_conduction_states_at_300_K_per_cm3": 7.9e+18, "conduction_bottom_at": "Γ", "distance_to_the_next_conduction_band_eV": 0.76, "hole_mass_mₑ": 2.4, "hole_masses_by_direction_mₑ": {"in the ab plane": 2.0, "along c": 4.1}, "hole_density_of_states_mass_mₑ": 8.8, "effective_density_of_valence_states_at_300_K_per_cm3": 6.5e+20, "valence_top_at": "near k = (0.22, 0.49, 0.52)", "distance_to_the_next_valence_band_eV": 1.44}, "ground_state": {"method": "r²SCAN+rVV10", "program": "dft", "energy_above_hull_meV_per_atom": 37, "magnetic_order": "none"}, "run_times": {"this_property": ["r²SCAN+rVV10 single point with band energies, 3 runs (12 atoms, 3×3×3 k-mesh): from 9 s (bands at 1 k-point) to 27 s (bands at 31 k-points) on 4 vCPUs (Intel Xeon), summing to 58 s.", "r²SCAN+rVV10 single point with band energies, 3 runs (12 atoms, 3×3×3 k-mesh): from 10 s (bands at 191 k-points) to 39 s (bands at 320 k-points) on 16 vCPUs (Intel Xeon), summing to 70 s.", "BoltzTraP2, band interpolation and Boltzmann transport (12 atoms, 2 bands, 211 irreducible k-points): 2 s on 4 vCPUs (AMD EPYC).", "Together these used 23 vCPU-minutes."]}}